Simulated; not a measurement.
{"formula": "LiMnIrO6", "space_group": "C2", "property": "relaxed structure and formation energy", "method": {"name": "r²SCAN", "program": "our DFT code", "known_error": "On oxides and halides in our tests, it missed measured formation enthalpies by 0.07 eV per atom and volumes by 1% on average. Its competing phases and elements may have used any of our builds. Put on one zero, their energies agreed within 0.13 meV per atom in nine of ten, but about one magnetic run in fifty ended in another state."}, "notes": ["The values with spin–orbit coupling rest on a further run, with no atom moved and the spins started along c. All the others leave it out. In our tests on six compounds, our DFT code and VASP differed by 0.01 eV per atom on average in the coupling's effect on the formation energy.", "The hull is built from a list of measured and predicted phases of these elements, in the same method. Most of those were relaxed by a learned potential and then loosely by DFT, which in a few left the potential's cell as it was.", "In our tests the cohesive energies of 22 transition metals missed by 0.4 eV per atom on average, and a compound carries its elements' errors in proportion.", "A label such as O1 counts that element's sites, in the structure's order.", "Our list of phases has no other structure of this formula, so none was compared.", "Its gap is called direct or indirect in the zone of the magnetic cell, which is twice as large as the crystal's primitive cell and folds its bands.", "With spin–orbit coupling a gap in r²SCAN is usually too narrow, so it needn't be nearer the real one than the gap without.", "The magnetic orders were compared without spin–orbit coupling, which is strong on Ir, and can change which is lowest.", "r²SCAN can choose the wrong magnetic order, or give one to a crystal that really has none."], "caution": "Some of these results are doubtful; see the notes after them.", "values": {"formation_energy_eV_per_atom": -1.269, "energy_above_hull_meV_per_atom": 147, "cohesive_energy_eV_per_atom": 4.49, "band_gap_eV": 0.13, "gap_is_direct": false, "least_direct_gap_eV": 0.23, "density_g_per_cm3": 6.08, "volume_Å3_per_atom": 10.62, "magnetic_order": "antiferromagnetic", "kind_of_order_is_decided_in_this_method": true, "net_moment_μB_per_formula_unit": 0.0, "formation_energy_with_spin_orbit_eV_per_atom": -1.28, "band_gap_with_spin_orbit_eV": 0.0, "dimensions_of_bonding": 3, "is_polar": true, "nearest_neighbours_Å": {"Mn–O": 1.86, "Ir–O": 1.88, "Li–O": 2.15}, "neighbours": {"Li": "6 O (4 at 2.15 and 2 at 2.23 Å) [LiO₆ octahedron, angles 86 to 93°]", "Mn": "6 O (2 at 1.86 and 4 at 1.88 Å) [MnO₆ octahedron, angles 81 to 94°]", "Ir": "6 O (2 at 1.88, 2 at 1.90 and 2 at 1.91 Å) [IrO₆ octahedron, angles 80 to 94°]", "O1": "1 Ir at 1.88 Å, 1 Mn at 1.88 Å (Ir–O–Mn 100°) and 1 Li at 2.23 Å", "O2": "1 Mn at 1.86 Å, 1 Ir at 1.91 Å (Mn–O–Ir 99°) and 1 Li at 2.15 Å", "O3": "1 Mn at 1.88 Å, 1 Ir at 1.90 Å (Mn–O–Ir 98°) and 1 Li at 2.15 Å"}, "shortest_distances_of_other_pairs_Å": {"Mn–Ir": 2.85, "Li–Mn": 3.6, "Li–Ir": 3.62}, "lowest_mixture_of_other_formulas": [{"formula": "Li4Mn5O12", "space_group": "C2/c", "share_of_atoms": 0.467, "formation_energy_eV_per_atom": -2.17, "structure_is_from": "the Materials Project"}, {"formula": "LiIr3O8", "space_group": "P2_1/c", "share_of_atoms": 0.267, "formation_energy_eV_per_atom": -1.024, "structure_is_by_analogy": true}, {"formula": "O2", "space_group": "C2/m", "share_of_atoms": 0.133, "formation_energy_eV_per_atom": -0.028, "structure_is_from": "the Materials Project"}, {"formula": "IrO2", "space_group": "P4_2/mnm", "share_of_atoms": 0.133, "formation_energy_eV_per_atom": -0.949, "structure_is_from": "the Materials Project"}], "energy_above_that_mixture_meV_per_atom": 147}, "structure": {"cell": {"a": 4.935, "b": 8.647, "c": 4.48, "beta": 89.75}, "sites": [["Li", "2a", 0, 0, 0], ["Mn", "2b", 0, 0.659, 0.5], ["Ir", "2b", 0, 0.3295, 0.5], ["O", "4c", 0.3197, 0.3118, 0.7241], ["O", "4c", 0.1859, 0.1742, 0.274], ["O", "4c", 0.1372, 0.496, 0.268]], "relaxed_in": "r²SCAN", "before_relaxation": {"source": "a calculated one from the Open Quantum Materials Database", "space_group": "C2", "cell": {"a": 4.988, "b": 8.748, "c": 4.88, "beta": 107.35}, "sites": [["Li", "2a", 0, 0, 0], ["Mn", "2b", 0, 0.5503, 0.5], ["Ir", "2b", 0, 0.2188, 0.5], ["O", "4c", 0.2024, 0.3854, 0.7197], ["O", "4c", 0.2397, 0.1892, 0.2644], ["O", "4c", 0.2484, 0.5693, 0.2724]]}}, "notes_on_the_results": {"notes": ["DFT reaches this structure both by itself and after a learned potential has taken the relaxation's first steps. No distortion of lower symmetry was looked for, except any that an order of spins or orbitals brings, so the crystal may be unstable against one.", "The crystal's relaxation moved far from the starting structure.", "Through its 6 O, Li shares corners with 6 Mn and 6 Ir. Through its 6 O, Mn shares edges with 3 Ir, and corners with 6 Li. Through its 6 O, Ir shares edges with 3 Mn, and corners with 6 Li.", "The formation energy is relative to bcc Li, antiferromagnetic δ-Mn (lower in r²SCAN than its usual form), fcc Ir and O₂ molecules.", "With spin–orbit coupling any gap is at most 0.04 eV.", "Without a U, the gap in r²SCAN of a compound with moments on an open d shell can be several times too narrow."]}, "run_times": {"relaxation_and_ground_state": ["The learned potential PET-OMat, first guess at the structure, which DFT may not use (9 atoms): 15 s on 4 vCPUs (AMD EPYC).", "Our DFT code, r²SCAN single point, 11 runs (9 atoms): from 15 s (192 k-points, light settings) to 55 s (180 k-points, spin-polarised, light settings) on 4 vCPUs (Intel Xeon), summing to 4.4 min.", "Our DFT code, r²SCAN single point, 14 runs (18 atoms, spin-polarised): from 5 s (96 k-points, light settings) to 41 s (216 k-points) on 16 vCPUs, summing to 3.2 min.", "Our DFT code, r²SCAN relaxation, 10 runs: from 6 s (9 atoms, 144 k-points, spin-polarised, 3 steps) to 68 s (18 atoms, 245 k-points, spin-polarised, 11 steps) on 16 vCPUs, summing to 6.4 min.", "Our DFT code, r²SCAN single point with band energies, 4 runs (18 atoms, spin-polarised): from 6 s (75 k-points, bands at 13 k-points) to 44 s (216 k-points, bands at 58 k-points) on 16 vCPUs, summing to 88 s.", "Our DFT code, r²SCAN+SOC single point with band energies (18 atoms, 75 k-points, bands at 13 k-points): 27 s on 16 vCPUs (Intel Xeon).", "Together these used 3.4 vCPU-hours."]}}